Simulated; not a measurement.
{"formula": "CaSn2S4", "space_group": "Pnma", "property": "refractive index and optical absorption", "method": {"name": "r²SCAN+rVV10 by independent particles, moved to HSE06's gap, without excitons, local fields, phonons or spin–orbit coupling", "program": "dft", "known_error": "In our tests on 54 crystals with direct gaps over 1.2 eV, it missed the refractive index measured below the gap by 3% on average, while Abbe numbers were about a quarter too high, and absorption near the edge was often only half the measured."}, "notes": ["The onsets share the error of HSE06's gap. In our tests on 150 semiconductors to which it gave 1 to 4 eV, HSE06 missed the measured gap by 0.3 eV on average, and was up to about 1 eV too narrow in ionic ones.", "Coordinates of k are in the reciprocal axes of the conventional cell.", "The remaining notes are on the crystal's structure and ground state.", "The gap in r²SCAN+rVV10 is typically 20 to 30% too narrow, by our tests."], "values": {"refractive_index_at_long_wavelengths": 2.53, "electronic_permittivity": 6.38, "refractive_index_at_589_nm": 2.88, "refractive_index_at_589_nm_by_polarisation": {"along a": 2.86, "along b": 2.83, "along c": 2.96}, "birefringence_at_long_wavelengths": 0.116, "birefringence_at_589_nm": 0.128, "abbe_number": null, "onset_of_direct_absorption_at_1_per_μm_eV": 2.21, "onset_above_band_gap_eV": 0.23, "onset_of_direct_absorption_at_10_per_μm_eV": 2.43, "direct_absorption_at_589_nm_per_μm": 0, "efficiency_of_an_ideal_solar_cell_0.5_μm_thick_by_direct_absorption_percent": 15.7}, "structure": {"cell": {"a": 13.993, "b": 8.152, "c": 6.644}, "sites": [["Ca", "4c", 0.2277, 0.25, 0.488], ["Sn", "4a", 0, 0, 0], ["Sn", "4c", 0.4026, 0.25, 0.9151], ["S", "4c", 0.0626, 0.25, 0.7213], ["S", "4c", 0.4027, 0.25, 0.2725], ["S", "8d", 0.1734, 0.5225, 0.247]], "relaxed_in": "r²SCAN+rVV10", "starting_structure": "a calculated one from the Open Quantum Materials Database"}, "ground_state": {"method": "r²SCAN+rVV10", "program": "dft", "energy_above_hull_meV_per_atom": 79, "magnetic_order": "none"}, "notes_on_the_results": {"notes": ["Every transition is moved up by 0.53 eV, which makes the least direct gap 2.21 eV, as in HSE06. The band gap in HSE06 is 1.98 eV, and without phonons nothing is absorbed between the two.", "The transition across r²SCAN+rVV10's least direct gap, at a point near k = (0.19, 0.07, 0.25), is weak: its Kane energy 2|p|²/m is 0.05 eV, as a mean over polarisations (0.03 along a, 0.11 along b and 0.00 along c). The first transition at that point whose mean Kane energy is 1 eV or more lies 1.80 eV higher.", "The polarisations' onsets lie close together: their spread, from where one reaches 1 per μm to where all do, is 0.03 eV.", "Up to 9 eV, the mean ε₂, smoothed by 0.1 eV, has peaks of 3.3 at 2.7 eV, 9.9 at 4.3 eV and 9.7 at 5.7 eV.", "The mean index rises by 0.2360 from 656 to 486 nm, for an Abbe number of 8.0, which doesn't count, since the crystal absorbs at or near those wavelengths.", "Sunlight (AM1.5G) offers 15.0 mA/cm² above the band gap of 1.98 eV, of which a film 500 nm thick on a mirror, with no reflection at its front, absorbs 10.2 by direct transitions. With only the radiative loss of a perfect absorber with that gap, a film's efficiency would be 15.7%."]}, "run_times": {"this_property": ["HSE06 single point with band energies (28 atoms, 18 k-points, bands at 9 k-points): 41 s on 32 vCPUs (Intel Xeon).", "r²SCAN+rVV10 single point with independent-particle optics (28 atoms, 24 k-points, 12-point k-mesh for the optics, 279 bands, k·p interpolation between the k-points): 3.0 min on 4 vCPUs (AMD EPYC).", "r²SCAN+rVV10 single point with independent-particle optics (28 atoms, 24 k-points, 1 k-point for the optics, 70 empty bands): 26 s on 16 vCPUs (AMD EPYC).", "Together these used 41 vCPU-minutes."]}}